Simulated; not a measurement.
{"formula": "RbOs2O6", "space_group": "Fd-3m", "property": "sound speeds, the Debye temperature, and rough estimates of the thermal conductivity", "method": {"name": "Christoffel's equation for sound, starting from the crystal as relaxed in revTPSS", "program": "VASP 6.6.1", "run_in": "revTPSS", "by_quantity": ["Debye temperature, longitudinal speed of sound, transverse speed of sound: revTPSS, from the elastic constants"], "in_general": "The elastic constants, from strained cells in the ground state's own method, give the speeds and the Debye temperature. Cahill's model gives the conductivity of a glass, and Slack's formula a rough one for the crystal, with no scattering calculated and the anharmonicity guessed from Poisson's ratio. In our test on 51 measured crystals, with r²SCAN's elastic constants, Slack's was typically off by a factor of 2.6, either way. The ground state's own program gives the stresses. Our own scripts fit the elastic constants to them, and apply the published formulas."}, "values": {"longitudinal_sound_speed_of_a_polycrystal_in_km/s": 5.89, "shear_sound_speed_of_a_polycrystal_in_km/s": 3.44, "Debye_mean_of_the_sound_speeds_in_km/s": 3.8, "highest_sound_speed_in_any_direction_in_km/s": 6.09, "lowest_sound_speed_in_any_direction_in_km/s": 3.1, "acoustic_impedance_of_a_polycrystal_in_MRayl": 41.7, "Debye_temperature_from_the_elastic_constants_in_K": 463, "least_lattice_thermal_conductivity_at_300_K_by_Cahill's_model_in_W/(m_K)": 1.03, "lattice_thermal_conductivity_at_300_K_by_Slack's_formula_in_W/(m_K)": null}, "structure": {"origin_choice": 2, "cell": {"a": 10.177}, "sites": [["Rb", "8a", 0.125, 0.125, 0.125], ["Os", "16d", 0.5, 0.5, 0.5], ["O", "48f", 0.4353, 0.125, 0.125]], "relaxed_in": "revTPSS", "starting_structure": "a measured one from the Crystallography Open Database"}, "notes_on_the_results": {"notes": ["Sound, from the elastic constants by VASP's revTPSS: in a polycrystal 5.89 km/s lengthwise and 3.44 in shear, from a bulk modulus of 134 GPa, a shear modulus of 83.6 GPa and a density of 7.08 g/cm³. Its acoustic impedance is 41.7 MRayl.", "The three waves' speeds in km/s are 5.64, 3.68 and 3.68 along a. Over all directions they range from 3.10 to 6.09.", "Debye temperature: 463 K, from a mean speed of 3.80 km/s, which is over the single crystal's directions and weights the slowest waves most.", "Cahill's model gives 1.03 W/(m K) at 300 K for the conductivity that its lattice would have as a glass, which is roughly the least that it could have.", "In revTPSS it is a metal, whose electrons carry and scatter heat, so Slack's estimate is left out."]}, "run_times": {"this_calculation": ["The learned potential PET-OMat, finite-difference Hessian to precondition DFT's relaxation, 2 runs (18 atoms): 14 to 15 s each on 4 vCPUs (AMD EPYC).", "VASP, revTPSS relaxation in a fixed cell for the elastic constants, 2 runs (18 atoms, 8×8×8 k-mesh): 15 min (5 steps) and 20 min (4 steps) on 32 vCPUs (AMD EPYC).", "Together these used 18 vCPU-hours."]}}